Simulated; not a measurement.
{"formula": "Yb4Rh7Ge6", "space_group": "Im-3m", "property": "a calculation that gave no result", "of": {"calculation": "small strains"}, "method": {"name": "small strains, for the crystal as relaxed in r²SCAN", "program": "The DFT code for the ground state"}, "notes": ["The remaining notes are on the crystal's structure and ground state.", "r²SCAN binds trivalent Yb too weakly, by about 0.6 eV for each Yb atom beyond its usual error, and divalent YbCl₂ by 0.4, in our tests against measurement. It also puts Yb's filled 4f levels too high, which narrows the gap of a compound of divalent Yb or closes it.", "r²SCAN can give a metal moments that are too large, or that the real one lacks, and can choose the wrong order."], "caution": "The crystal's structure or ground state is in some doubt; see the notes after the results.", "structure": {"cell": {"a": 8.325}, "sites": [["Yb", "8c", 0.25, 0.25, 0.25], ["Rh", "2a", 0, 0, 0], ["Rh", "12d", 0.25, 0, 0.5], ["Ge", "12e", 0.3232, 0, 0]], "relaxed_in": "r²SCAN", "starting_structure": "a measured one from the Crystallography Open Database"}, "ground_state": {"method": "r²SCAN", "program": "dft", "energy_above_hull_meV_per_atom": 12, "magnetic_order": "ferrimagnetic"}, "notes_on_the_results": {"notes": ["A strained cell's electrons did not reach self-consistency.", "The remaining notes are on the crystal's structure and ground state.", "Spin–orbit coupling takes the ground state's density of states at the Fermi level from 1.19 to 1.48 per eV per atom. So large a change may come from a sharp peak, and is then unreliable.", "Spin–orbit coupling takes the ground state's largest spin moment from 0.44 to 0.30 μB."]}, "run_times": {"this_calculation": ["r²SCAN relaxation in a fixed cell for the elastic constants, with its SCF unconverged, 7 runs (17 atoms, 9×9×9 k-mesh, spin-polarised): 9.5 to 35 min each on 16 vCPUs, summing to 2.2 h."]}}